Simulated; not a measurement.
{"formula": "Sc3TeCl7", "space_group": "P3m1", "property": "relaxed structure and formation energy", "method": {"name": "r²SCAN+rVV10", "program": "dft", "known_error": "On layered crystals in our tests, it missed measured formation enthalpies by 0.08 eV per atom and volumes by 1.9% on average. Its competing phases and elements may have used any of our builds. Put on one zero, their energies agreed within 0.13 meV per atom in nine of ten, but about one magnetic run in fifty ended in another state."}, "notes": ["A learned potential took the relaxation's first steps, and DFT finished it. No distortion of lower symmetry was looked for, except any that an order of spins or orbitals brings, so the crystal may be unstable against one.", "The values with spin–orbit coupling rest on a further run, with no atom moved. All the others leave it out.", "The hull is built from a list of measured and predicted phases of these elements, in the same method. Most of those were relaxed by a learned potential and then loosely by DFT, which in a few left the potential's cell as it was.", "In our tests the cohesive energies of 22 transition metals missed by 0.4 eV per atom on average, and a compound carries its elements' errors in proportion.", "A label such as Cl1 counts that element's sites, in the structure's order.", "Our list of phases has no other structure of this formula, so none was compared.", "The gap of a halide in r²SCAN+rVV10 is typically 25 to 35% too narrow, by our tests.", "With spin–orbit coupling a gap in r²SCAN+rVV10 is usually too narrow, so it needn't be nearer the real one than the gap without."], "structure": {"cell": {"a": 7.48, "c": 6.266}, "sites": [["Sc", "3d", 0.1641, 0.8359, 0], ["Te", "1a", 0, 0, 0.2919], ["Cl", "1b", "1/3", "2/3", 0.7613], ["Cl", "3d", 0.4903, 0.5097, 0.2095], ["Cl", "3d", 0.8406, 0.1594, 0.7814]], "relaxed_in": "r²SCAN+rVV10", "before_relaxation": {"source": "a calculated one from the Alexandria database", "space_group": "P3m1", "cell": {"a": 7.582, "c": 6.96}, "sites": [["Sc", "3d", 0.1634, 0.8366, 0], ["Te", "1a", 0, 0, 0.2686], ["Cl", "1b", "1/3", "2/3", 0.7859], ["Cl", "3d", 0.4895, 0.5105, 0.1862], ["Cl", "3d", 0.8446, 0.1554, 0.8004]]}}, "values": {"formation_energy_eV_per_atom": -2.309, "energy_above_hull_meV_per_atom": 39, "cohesive_energy_eV_per_atom": 4.52, "band_gap_eV": 2.46, "gap_is_direct": true, "least_direct_gap_eV": 2.46, "density_g_per_cm3": 2.79, "volume_Å3_per_atom": 27.6, "magnetic_order": "none", "formation_energy_with_spin_orbit_eV_per_atom": -2.308, "band_gap_with_spin_orbit_eV": 2.28, "least_direct_gap_with_spin_orbit_eV": 2.28, "dimensions_of_bonding": 2, "is_polar": true, "nearest_neighbours_Å": {"Sc–Cl": 2.49, "Sc–Te": 2.8}, "neighbours": {"Sc": "5 Cl (2 at 2.49, 2 at 2.50 and 1 at 2.65 Å) and 1 Te at 2.80 Å [ScCl₅Te octahedron, angles 85 to 93°]", "Te": "3 Sc at 2.80 Å", "Cl1": "3 Sc at 2.65 Å", "Cl2": "2 Sc at 2.49 Å (99° apart)", "Cl3": "2 Sc at 2.50 Å (95° apart)"}, "shortest_distances_of_other_pairs_Å": {"Sc–Sc": 3.68}, "lowest_mixture_of_other_formulas": [{"formula": "ScCl3", "space_group": "R-3", "share_of_atoms": 0.849, "formation_energy_eV_per_atom": -2.51, "structure_is_from": "the Materials Project"}, {"formula": "Sc2Te3", "space_group": "Fddd", "share_of_atoms": 0.151, "formation_energy_eV_per_atom": -1.442, "structure_is_from": "the Materials Project"}], "energy_above_that_mixture_meV_per_atom": 39}, "notes_on_the_results": {"notes": ["Through its 1 Te and 5 Cl, Sc shares edges with 4 Sc.", "The strongest bonds, judged by their lengths, form layers, and the shortest contact between those is Te–Cl at 3.70 Å.", "The formation energy is relative to hcp Sc (ferromagnetic in r²SCAN+rVV10, unlike the real metal; the moments lower that metal by about 40 meV per Sc atom), trigonal Te and Cl₂ molecules.", "No moments survive from a start with parallel spins.", "The band gap is direct, at A. The conduction bands are as low at Γ, to within 0.01 eV."]}, "run_times": {"relaxation_and_ground_state": ["The learned potential PET-MAD, first guess at the structure, which DFT may not use (11 atoms): 15 s on 4 vCPUs (AMD EPYC).", "r²SCAN+rVV10 single point, 2 runs (11 atoms, 36 k-points): 15 s and 24 s (spin-polarised) on 4 vCPUs (Intel Xeon).", "r²SCAN+rVV10 relaxation, 2 runs (11 atoms, 36 k-points): 17 s (2 steps) and 31 s (7 steps) on 4 vCPUs (Intel Xeon).", "r²SCAN+rVV10 relaxation (11 atoms, 150 k-points, 2 steps): 8 s on 16 vCPUs (Intel Xeon).", "r²SCAN+rVV10 single point with band energies, 3 runs (11 atoms, 36 k-points): from 19 s (bands at 7 k-points) to 24 s (bands at 39 k-points) on 4 vCPUs (Intel Xeon), summing to 63 s.", "r²SCAN+rVV10+SOC single point with band energies, 2 runs (11 atoms, 36 k-points): 8 s (with a search for the band edges over many further k-points) and 12 s (bands at 10 k-points) on 16 vCPUs.", "Together these used 18 vCPU-minutes."]}}